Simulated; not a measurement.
{"formula": "La2Co2GaC", "space_group": "Immm", "property": "magnetocrystalline anisotropy and orbital moments", "method": {"name": "r²SCAN with spin–orbit coupling, in the projected form, by second variation, summed by tetrahedra", "program": "dft", "known_error": "On 20 ferromagnetic metals in our tests, given their measured structures and orders, it had the measured easy direction for 16 and the anisotropy constant within a factor of two for 10, but another order can reverse its sign. r²SCAN has no unique form for spins that can tilt. On 60 random magnets with small cells, in the DFT code but with smearing, older PAW data and coarser k-meshes, the spin–orbit part in its multicollinear form, which we trust less, differed from the projected form's by a median of 21%, and had the other sign for 6. In the projected form, second variation came within 10% of self-consistent runs for 56 of the 58 of those that had both."}, "notes": ["The anisotropy is for 0 K, and includes the dipolar energy. We haven't tested the orbital moments against measurements."], "caution": "The crystal's structure or ground state is in some doubt; see the notes after the results.", "structure": {"cell": {"a": 4.203, "b": 6.006, "c": 8.989}, "sites": [["La", "4i", 0, 0, 0.31], ["Co", "4g", 0, 0.2053, 0], ["Ga", "2b", 0, 0.5, 0.5], ["C", "2d", 0.5, 0, 0.5]], "relaxed_in": "r²SCAN", "starting_structure": "a calculated one, made by putting other elements into a structure from the Materials Project or the Crystallography Open Database and relaxing it with the learned potential PET-OMat"}, "values": {"anisotropy_constant_MJ_per_m3": 0.24, "anisotropy_energy_meV_per_magnetic_atom": 0.083, "easy_axis": "b", "hard_axis": "a", "direction_is_clear_of_the_k_point_error": true, "orbital_moments_μB": {"spins along b": {"La": -0.006, "Co": 0.046}, "spins along c": {"La": -0.002, "Co": 0.039}}}, "ground_state": {"method": "r²SCAN", "program": "dft", "energy_above_hull_meV_per_atom": 0, "magnetic_order": "antiferromagnetic"}, "notes_on_the_results": {"notes": ["In the calculated order, spins are parallel out to 2.47 Å, and opposed in all of the Co–Co pairs at 3.54 Å and in all at 4.20 Å. The real crystal's pattern can be another.", "Spin–orbit coupling is added to the collinear state by second variation. In r²SCAN the spin moments within atomic spheres are Co ±0.78 μB.", "The easiest direction is b. Spins along c cost 0.083 meV per magnetic atom more, and along a, the hardest, 0.096. The barrier between the first two is K = 0.235 MJ/m³, to within about 0.005 from the k-points and how they are summed. The order has less symmetry than the crystal, and this is for the domain whose spins are reversed by the shortest step along [1 −1 1] and kept by that along [111].", "In meV per magnetic atom, the energy along c less that along b is made of +0.078 from spin–orbit coupling in second variation with smearing, +0.003 from removing the smearing and +0.002 from the dipolar fields between the atoms (without a sample's shape). Half the change in each element's spin–orbit energy is La +0.047, Co +0.031, Ga −0.002, C −0.002. That splits what two elements cause together equally between them, and would add up to the first part if second order were exact.", "Orbital moments are means over a site's atoms, projected on orthogonalised (Löwdin) atomic orbitals, in second variation, and positive where parallel to the atom's spin.", "The dipolar part is summed over the spin density of the run without spin–orbit coupling. It leaves out each atom's field on itself, taking an atom to be all the points that lie nearest to it.", "In its projected form, r²SCAN sees the spin density only along the direction that is being tested, so a tilt of the spins away from that direction has no exchange field.", "The finest k-mesh has 1,400 points. The directions' energies are summed on it by tetrahedra, which have no smearing but converge more slowly with the k-mesh. The density, the spin and orbital moments and the elements' shares have a Gaussian smearing of 0.1 eV. The PAW data and the cutoff, of 561 eV, are the defaults of the DFT code.", "The remaining notes are on the crystal's structure and ground state.", "DFT often gives a metal weak moments that the real one lacks, so this one's may not be real."]}, "run_times": {"this_property": ["r²SCAN single point (12 atoms, 175 k-points, spin-polarised): 36 s on 8 vCPUs (Intel Xeon).", "NumPy and SciPy, dipolar sum over the spin density: 6 s on 8 vCPUs (Intel Xeon).", "r²SCAN single point with force-theorem magnetic anisotropy, continued from the converged state (12 atoms, 175 k-points, 1,400-point k-mesh for the non-self-consistent bands, spin-polarised): 11 min on 8 vCPUs (Intel Xeon).", "Together these used 96 vCPU-minutes."]}}